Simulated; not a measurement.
{"series": "The I2 stacking fault on (0 0 0 1) in wurtzite BeO, by normal strain", "what_changes": "the normal strain", "about": "These values are gathered from the members' own records, and the series may have further members that aren't given here. A pair of members is compared in the methods that have both. The methods disagree on it if two put it in opposite orders, each by more than any stated margin, and it's otherwise too close to tell if one is within that margin. Signs are counted likewise. A percentage is null where the mean size is within the margin. Agreement between methods doesn't show that they're right.", "quantities": [{"quantity": "the fault's energy, in mJ/m²", "methods_and_checks": [{"for": ["−3% of normal strain", "+3% of normal strain"], "about": "r²SCAN relaxed a member in the DFT code, with plane waves and PAW, and any other functional is a single point on that structure, scaled to its own volume but for HSE06 and TASK. The strain lies along the normal, with the plane's lattice held. Every functional's energy is at r²SCAN's constant normal stress, and counts the work done against that, which is most of the strain's effect, so their agreement on it says little. Against measured intrinsic, I2 and single Shockley faults in 20 semiconductors, the median error was 10% (6 mJ/m²) in r²SCAN, 11% in HSE06, 18% in PBEsol and 29% in LDA. r²SCAN missed by a factor of 1.7 to 4.6 in ZnO, where it was low, and in GaN, InN, BeO, ZnS and ZnSe, where it was high. Other stackings' energies weren't checked. The effect of strain or of carriers hasn't been checked against measurements."}, {"for": ["none"], "about": "r²SCAN relaxed a member in the DFT code, with plane waves and PAW, and any other functional is a single point on that structure, scaled to its own volume but for HSE06 and TASK. Against measured intrinsic, I2 and single Shockley faults in 20 semiconductors, the median error was 10% (6 mJ/m²) in r²SCAN, 11% in HSE06, 18% in PBEsol and 29% in LDA. r²SCAN missed by a factor of 1.7 to 4.6 in ZnO, where it was low, and in GaN, InN, BeO, ZnS and ZnSe, where it was high. Other stackings' energies weren't checked."}], "members": [{"member": "−3% of normal strain", "r2SCAN": 99.7, "HSE06": 116.0, "PBEsol": 95.4, "LDA": 87.5}, {"member": "none", "r2SCAN": 75.6, "HSE06": 87.6, "PBEsol": 70.6, "LDA": 65.9}, {"member": "+3% of normal strain", "r2SCAN": 63.3, "HSE06": 72.6, "PBEsol": 58.5, "LDA": 55.6}], "agreement": {"margin": 2.0, "all methods": {"on_each_member's_sign": {"agree": 3, "disagree": 0}, "on_each_pair's_order": {"agree": 3, "disagree": 0}}, "HSE06 against r2SCAN": {"on_each_member's_sign": {"agree": 3, "disagree": 0}, "on_each_pair's_order": {"agree": 3, "disagree": 0}, "mean_difference": 12.5, "mean_absolute_difference_as_percent_of_the_mean_size": 15.8, "mean_absolute_difference_in_changes_between_members_as_percent_of_their_mean_size": 19.2}, "PBEsol against r2SCAN": {"on_each_member's_sign": {"agree": 3, "disagree": 0}, "on_each_pair's_order": {"agree": 3, "disagree": 0}, "mean_difference": -4.7, "mean_absolute_difference_as_percent_of_the_mean_size": 5.9, "mean_absolute_difference_in_changes_between_members_as_percent_of_their_mean_size": 1.9}, "LDA against r2SCAN": {"on_each_member's_sign": {"agree": 3, "disagree": 0}, "on_each_pair's_order": {"agree": 3, "disagree": 0}, "mean_difference": -9.87, "mean_absolute_difference_as_percent_of_the_mean_size": 12.4, "mean_absolute_difference_in_changes_between_members_as_percent_of_their_mean_size": 12.4}}}, {"quantity": "the narrowing of the gap in the repeated cell, in eV", "methods_and_checks": [{"for": ["−3% of normal strain", "+3% of normal strain"], "about": "Repeating the fault confines an edge that it doesn't bind, which lessens a narrowing or makes it negative. A lone fault has no such part. r²SCAN relaxed a member in the DFT code, with plane waves and PAW, and any other functional is a single point on that structure, scaled to its own volume but for HSE06 and TASK. Against 12 measured falls of an exciton's energy at stacking faults, HSE06's narrowing had a median error of 23% (0.03 eV). It was within 15% for six of seven faults in 4H-SiC and 78% too large for the (4,1) fault, and 31 to 52% too small in GaN, ZnO and GaAs. Other boundaries' levels weren't checked. Cells half as long again moved five narrowings by 0.02 eV (14%) on average, and more than doubled 3C-SiC's, which is polar. The effect of strain or of carriers hasn't been checked against measurements."}, {"for": ["none"], "about": "Repeating the fault confines an edge that it doesn't bind, which lessens a narrowing or makes it negative. A lone fault has no such part. r²SCAN relaxed a member in the DFT code, with plane waves and PAW, and any other functional is a single point on that structure, scaled to its own volume but for HSE06 and TASK. Against 12 measured falls of an exciton's energy at stacking faults, HSE06's narrowing had a median error of 23% (0.03 eV). It was within 15% for six of seven faults in 4H-SiC and 78% too large for the (4,1) fault, and 31 to 52% too small in GaN, ZnO and GaAs. Other boundaries' levels weren't checked. Cells half as long again moved five narrowings by 0.02 eV (14%) on average, and more than doubled 3C-SiC's, which is polar."}], "members": [{"member": "−3% of normal strain", "HSE06": 0.405, "r2SCAN": 0.305, "TASK": 0.35}, {"member": "none", "HSE06": 0.058, "r2SCAN": 0.061, "TASK": 0.074}, {"member": "+3% of normal strain", "HSE06": 0.066, "r2SCAN": 0.066, "TASK": 0.084}], "agreement": {"margin": 0.01, "all methods": {"on_each_member's_sign": {"agree": 3, "disagree": 0}, "on_each_pair's_order": {"agree": 2, "disagree": 0, "too_close_to_tell": 1}}, "r2SCAN against HSE06": {"on_each_member's_sign": {"agree": 3, "disagree": 0}, "on_each_pair's_order": {"agree": 2, "disagree": 0, "too_close_to_tell": 1}, "mean_difference": -0.0323, "mean_absolute_difference_as_percent_of_the_mean_size": 19.5, "mean_absolute_difference_in_changes_between_members_as_percent_of_their_mean_size": 29.7}, "TASK against HSE06": {"on_each_member's_sign": {"agree": 3, "disagree": 0}, "on_each_pair's_order": {"agree": 2, "disagree": 0, "too_close_to_tell": 1}, "mean_difference": -0.007, "mean_absolute_difference_as_percent_of_the_mean_size": 16.8, "mean_absolute_difference_in_changes_between_members_as_percent_of_their_mean_size": 21.0}}}]}